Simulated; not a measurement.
{"formula": "Na5CrBr8", "space_group": "Cmmm", "property": "magnetocrystalline anisotropy and orbital moments", "method": {"name": "r²SCAN with spin–orbit coupling, in the projected form, by second variation", "program": "dft", "known_error": "On insulators with first-row d³ or high-spin d⁵ ions in our tests, it missed the measured anisotropy by up to 0.35 meV per magnetic atom. On eight of those in the DFT code, second variation missed by up to 0.13 meV, which was half of that crystal's measured value, and gave the wrong sign for one with a tiny anisotropy. r²SCAN has no unique form for spins that can tilt. On 60 random magnets with small cells, in the DFT code but with older PAW data and coarser k-meshes, the spin–orbit part in its multicollinear form, which we trust less, differed from the projected form's by a median of 21%, and had the other sign for 6. In the projected form, second variation came within 10% of self-consistent runs for 56 of the 58 of those that had both."}, "notes": ["These values belong to the calculated collinear order, which may well not be the real one, and another order would have others.", "The anisotropy is for 0 K, and includes the dipolar energy. We haven't tested the orbital moments against measurements.", "An element's sites are numbered as they come in the structure.", "The remaining notes are on the crystal's structure and ground state.", "In our tests on five chlorides and bromides, the gap in r²SCAN with a U was up to 1.5 eV too narrow.", "r²SCAN+U+rVV10 can choose the wrong magnetic order, or give one to a crystal that really has none."], "caution": "Some of these results are doubtful; see the notes after them.", "structure": {"cell": {"a": 8.196, "b": 11.502, "c": 8.264}, "sites": [["Na", "2a", 0, 0, 0], ["Na", "8m", 0.25, 0.25, 0.2424], ["Cr", "2d", 0, 0, 0.5], ["Br", "4i", 0, 0.2552, 0], ["Br", "4j", 0, 0.2218, 0.5], ["Br", "8o", 0.2216, 0, 0.2854]], "relaxed_in": "r²SCAN+U+rVV10 (U = 1 eV on Cr)", "starting_structure": "a calculated one, made by putting other elements into a structure from the Materials Project or the Crystallography Open Database and relaxing it with the learned potential PET-OMat"}, "values": {"anisotropy_constant_MJ_per_m3": 0.015, "anisotropy_energy_meV_per_magnetic_atom": 0.037, "easy_axis": "b", "hard_axis": "a", "direction_is_clear_of_the_known_error": false, "spin_magnetisation_T": 0.09, "orbital_moments_μB": {"spins along b": {"Cr": 0.017, "Br2": -0.001, "Br3": 0.005}, "spins along c": {"Cr": 0.012, "Br2": 0.004, "Br3": 0.002}}}, "ground_state": {"method": "r²SCAN+U+rVV10", "program": "dft", "energy_above_hull_meV_per_atom": 21, "magnetic_order": "ferromagnetic", "kind_of_order_is_decided_in_this_method": false}, "notes_on_the_results": {"notes": ["Spin–orbit coupling is added to the collinear state by second variation. In r²SCAN the spin moments within atomic spheres are Cr 2.87 μB. This calculation leaves out the U, so its moments and gap differ from the ground state's. Without spin–orbit coupling, and on a rough k-mesh, the gap is about 2.5 eV.", "The easiest direction comes out as b. Spins along c cost 0.0367 meV per magnetic atom more, and along a, the hardest, 0.0461. The barrier between the first two is K = 0.0151 MJ/m³. K is less than semilocal functionals usually miss by in an insulator, so which direction is easier isn't settled.", "In meV per magnetic atom, the energy along c less that along b is made of +0.0341 from spin–orbit coupling in second variation and +0.0026 from the dipolar fields between the atoms (without a sample's shape). Half the change in each element's spin–orbit energy is Na +0.0000, Cr −0.0127, Br +0.0450. That splits what two elements cause together equally between them, and would add up to the first part if second order were exact.", "Orbital moments are means over a site's atoms, projected on orthogonalised (Löwdin) atomic orbitals, in second variation, and positive where parallel to the atom's spin.", "The anisotropy field 2|K|/M would be 0.42 T and the hardness 1.53, but no field, magnetic hardness or energy product is given as a value, since K's sign isn't settled.", "The dipolar part is summed over the spin density of the run without spin–orbit coupling. It leaves out each atom's field on itself, taking an atom to be all the points that lie nearest to it. With touching spheres as the atoms, it would be +0.0027 meV per magnetic atom, in place of +0.0026.", "In its projected form, r²SCAN sees the spin density only along the direction that is being tested, so a tilt of the spins away from that direction has no exchange field.", "The finest k-mesh has 288 points, with a smearing of 0.05 eV. The directions are compared by their free energies at that smearing. The PAW data and the cutoff, of 528 eV, are the defaults of the DFT code.", "The remaining notes are on the crystal's structure and ground state.", "The magnetic order is undecided, since the lowest states are too close to rank with confidence. The spins lie 7.1 Å or more apart and hardly couple, so they would be paramagnetic at all but the lowest temperatures."]}, "run_times": {"this_property": ["r²SCAN single point (14 atoms, 36 k-points, spin-polarised): 48 s on 4 vCPUs (Intel Xeon).", "NumPy and SciPy, dipolar sum over the spin density: 36 s on 4 vCPUs (Intel Xeon).", "r²SCAN single point with force-theorem magnetic anisotropy, continued from the converged state, 2 runs (14 atoms, 36 k-points, spin-polarised): 2.4 min and 6.5 min (288-point k-mesh for the non-self-consistent bands) on 4 vCPUs (Intel Xeon).", "Together these used 41 vCPU-minutes."]}}